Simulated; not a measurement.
{"material": "RhBi on 4H-SiC(000-1)", "family": "contacts to silicon carbide", "design": {"semiconductor": "4H-SiC", "face": "(000-1)", "contact": "RhBi"}, "name": "RhBi on 4H-SiC(000-1)", "semiconductor": "4H-SiC", "semiconductor_face": "(000-1)", "contact": "RhBi", "contact_structure": "relaxed from COD 9008914", "contact_space_group": "P6_3/mmc", "spin": "none, so any magnetic order is left out", "terminating_element": null, "segregated_element": null, "method": "Periodic cells of alternating semiconductor and contact, each with two interfaces and its own orientation of the contact, which takes the strain. The learned potential PET-MAD chose each cell's endings and arrangement. Our DFT code then relaxed all but the semiconductor's middle in r²SCAN (PAW, 480 eV). A barrier joins r²SCAN's Fermi level to the bulk's HSE06 band edges through the electrostatic potential in that middle, with spin–orbit coupling in the valence edge. It is the named face's, and the interface energy is the mean of that face's and the opposite one's. The interface energy is against the bulk semiconductor and the strained contact, whose strain energy is the learned potential's, at the chemical potentials given, which are in the middle of any range that is left free, and against the pure element for any added atoms. That with no reservoir has each cell at the potentials that favour it least, of those that the two crystals allow. A relaxation has settled once its forces are under 0.12 eV/Å and the next step promises under 0.03 eV, or once they are under 0.35 eV/Å and two steps have gained under 0.03 eV.", "check_against_measurements": {"summary": "This method failed its comparison with measurements on such contacts. Against 8 published barriers of cleanly laid or reacted contacts on bare 6H-SiC, it was 0.39 eV off (root mean square), and 0.18 eV too high on average. Seven more, on oxygen-covered 3C-SiC, were 0.71 eV too low. Over all 15, the difference between two contacts was 0.51 eV off, which is worse than the 0.41 eV of predicting none, and had the right sign in only 12 of 23 pairs that differ by 0.2 eV or more. Most compounds, and interface energies, are unchecked. The calculated gaps are 0.11 to 0.14 eV under the measured ones in Hara's thesis (Kyoto University). So these values are this method's, and aren't known to be a real contact's.", "properties": {}}, "notes": ["with one cell, the barrier is that of the arrangement found, and another search could give a different one", "on this polar face the barrier is rough, as the potential's slope in the semiconductor's middle is followed in a straight line to the face", "every interface is clean and at 0 K; the search lets the outer 3 to 4 Å of each crystal mix, which for a reactive metal can take up most or all of the contact, as that may be only 11 Å thick", "the search is short and can miss the lowest arrangement, and the barriers have no image lowering or band bending", "the k-mesh is shifted to leave out the zone's centre, so states at a band's very edge aren't sampled; a negative barrier means that the Fermi level lies in the band, and its size is rough", "VASP supplied the band edges' small steps from the k-mesh to the true extrema, and the spin–orbit shift", "the search could add or remove outer atoms, so the element that meets the contact needn't be the one that usually ends this face"], "electron_barrier_eV": 0.99, "hole_barrier_eV": 2.14, "hse06_band_gap_eV": 3.14, "interface_energy_J_per_m2": 0.95, "interface_energy_with_no_reservoir_J_per_m2": 1.48, "values_are": "means over the cells", "cells_without_a_result": 0, "barrier_standard_error_eV": 0.27, "barrier_standard_error_is": "from the 0.27 eV by which such a contact's cells usually scatter", "chemical_potentials_against_the_elements_eV": {"Si": -0.36, "C": -0.36, "Rh": -0.19, "Bi": -0.19}, "cells": [{"contact_face": "(0001)", "contact_strains_percent": [-1.5, -1.5], "area_angstrom2": 57.4, "formula": "C56Bi20Rh27Si63", "electron_barrier_eV": 0.99, "hole_barrier_eV": 2.14, "interface_energy_J_per_m2": 0.95, "rough_electron_barrier_at_the_opposite_face_eV": 1.28, "k_mesh": [4, 4, 1], "largest_force_eV_per_angstrom": 0.054, "relaxation_settled": true, "thickest_mixed_layer_angstrom": 0.0, "contact_atoms": 47, "contact_atoms_over_3.6_angstrom_from_the_semiconductors": 30, "structure_from_the_learned_potential": {"lattice_angstrom": [[6.152, 5.327, 0.0], [-7.689, 2.664, 0.0], [-1.49, 2.672, 38.217]], "species": ["Rh", "Rh", "Rh", "Rh", "Bi", "Bi", "Bi", "Bi", "Rh", "Rh", "Rh", "Rh", "Rh", "Si", "Si", "Si", "Si", "Si", "Si", "Si", "C", "C", "C", "C", "C", "C", "C", "Si", "Si", "Si", "Si", "Si", "Si", "Si", "C", "C", "C", "C", "C", "C", "C", "Si", "Si", "Si", "Si", "Si", "Si", "Si", "C", "C", "C", "C", "C", "C", "C", "Si", "Si", "Si", "Si", "Si", "Si", "Si", "C", "C", "C", "C", "C", "C", "C", "Si", "Si", "Si", "Si", "Si", "Si", "Si", "C", "C", "C", "C", "C", "C", "C", "Si", "Si", "Si", "Si", "Si", "Si", "Si", "C", "C", "C", "C", "C", "C", "C", "Si", "Si", "Si", "Si", "Si", "Si", "Si", "C", "C", "C", "C", "C", "C", "C", "Si", "Si", "Si", "Si", "Si", "Si", "Si", "C", "C", "C", "C", "C", "C", "C", "Si", "Si", "Si", "Si", "Si", "Si", "Si", "Rh", "Rh", "Rh", "Rh", "Rh", "Rh", "Bi", "Bi", "Bi", "Bi", "Rh", "Rh", "Rh", "Rh", "Bi", "Bi", "Bi", "Bi", "Rh", "Rh", "Rh", "Rh", "Bi", "Bi", "Bi", "Bi", "Rh", "Rh", "Rh", "Rh", "Bi", "Bi", "Bi", "Bi"], "cartesian_positions_angstrom": [[0.009, 7.108, -15.202], [3.954, 5.655, -15.086], [0.855, 3.276, -15.071], [-3.225, 4.42, -15.082], [-1.52, 2.673, -14.045], [-2.309, 6.506, -13.567], [-5.507, 4.079, -13.566], [1.697, 5.421, -13.555], [-0.002, 7.107, -12.342], [-1.639, 0.803, -12.074], [0.131, 3.527, -12.066], [-3.098, 3.684, -12.073], [3.082, 3.554, -11.978], [-1.443, 7.941, -10.468], [-0.0, 5.439, -10.466], [-4.706, 2.613, -10.467], [-1.537, 2.666, -10.408], [3.061, 5.324, -10.328], [-3.073, 5.346, -10.329], [1.55, 2.658, -10.328], [-1.501, 0.878, -9.803], [-0.008, 3.593, -9.801], [-3.106, 3.528, -9.804], [-6.15, 3.572, -9.735], [-1.554, 6.211, -9.735], [1.552, 6.208, -9.735], [3.075, 3.554, -9.678], [-1.522, 0.885, -7.89], [-0.002, 3.571, -7.89], [-3.087, 3.544, -7.891], [-6.149, 3.557, -7.861], [-1.541, 6.219, -7.86], [1.54, 6.215, -7.86], [3.076, 3.554, -7.817], [-0.001, 1.79, -7.271], [-3.065, 1.774, -7.272], [-1.547, 4.435, -7.272], [0.0, 7.106, -7.251], [4.618, 4.451, -7.244], [1.529, 4.441, -7.243], [-4.608, 4.434, -7.244], [-0.001, 1.782, -5.358], [1.533, 4.441, -5.345], [-4.61, 4.436, -5.345], [4.617, 4.447, -5.345], [-3.071, 1.777, -5.358], [-1.54, 4.438, -5.358], [0.0, 7.105, -5.353], [-6.154, 3.554, -4.726], [3.077, 3.553, -4.724], [-3.073, 3.55, -4.724], [-1.537, 6.214, -4.726], [-1.535, 0.894, -4.724], [-0.004, 3.554, -4.724], [1.541, 6.219, -4.726], [-6.152, 3.552, -2.832], [3.076, 3.552, -2.832], [-3.076, 3.552, -2.832], [-1.538, 6.215, -2.832], [-1.538, 0.888, -2.832], [0.0, 3.552, -2.832], [1.538, 6.215, -2.832], [-4.614, 2.664, -2.209], [-3.076, 5.327, -2.209], [-1.538, 2.664, -2.209], [0.0, 5.327, -2.209], [0.0, 0.0, -2.209], [1.538, 2.664, -2.209], [3.076, 5.327, -2.209], [-4.614, 2.664, -0.315], [-3.076, 5.327, -0.315], [-1.538, 2.664, -0.315], [0.0, 5.327, -0.315], [0.0, 0.0, -0.315], [1.538, 2.664, -0.315], [3.076, 5.327, -0.315], [-6.152, 3.552, 0.315], [3.076, 3.552, 0.315], [-3.076, 3.552, 0.315], [-1.538, 6.215, 0.315], [-1.538, 0.888, 0.315], [0.0, 3.552, 0.315], [1.538, 6.215, 0.315], [-6.152, 3.552, 2.203], [3.076, 3.552, 2.203], [-3.076, 3.552, 2.203], [-1.538, 6.215, 2.203], [-1.538, 0.888, 2.203], [0.0, 3.552, 2.203], [1.538, 6.215, 2.203], [0.0, 1.776, 2.826], [1.538, 4.44, 2.826], [-4.614, 4.44, 2.826], [4.614, 4.44, 2.826], [-3.076, 1.776, 2.826], [-1.538, 4.44, 2.826], [0.0, 7.103, 2.826], [0.001, 1.767, 4.715], [1.547, 4.445, 4.707], [-4.621, 4.43, 4.725], [4.614, 4.44, 4.721], [-3.065, 1.783, 4.723], [-1.546, 4.448, 4.711], [-0.005, 7.1, 4.719], [-6.161, 3.533, 5.381], [3.082, 3.543, 5.352], [-3.077, 3.558, 5.376], [-1.547, 6.218, 5.374], [-1.532, 0.883, 5.382], [-0.001, 3.556, 5.296], [1.546, 6.23, 5.338], [0.005, 3.563, 7.141], [1.538, 6.241, 7.21], [3.076, 3.527, 7.231], [-3.068, 3.566, 7.269], [-1.546, 6.21, 7.271], [-1.533, 0.876, 7.284], [-6.172, 3.53, 7.282], [1.505, 2.651, 7.787], [0.018, 5.337, 7.786], [3.05, 5.319, 7.832], [-1.51, 2.677, 7.838], [-4.606, 2.682, 7.921], [-3.073, 5.327, 7.958], [-1.554, 7.96, 7.98], [1.3, 2.912, 9.62], [2.685, 5.066, 9.63], [0.212, 5.088, 9.626], [-1.154, 2.899, 9.656], [-4.474, 2.824, 9.813], [-3.05, 5.329, 9.893], [-1.71, 7.826, 9.903], [-4.998, 4.682, 11.112], [1.668, 6.364, 11.176], [-2.647, 3.323, 11.227], [4.13, 4.617, 11.246], [-1.119, 5.934, 11.251], [-0.125, 1.659, 11.308], [0.818, 4.0, 12.859], [-6.128, 2.686, 12.884], [-2.264, 1.332, 13.096], [-3.015, 5.331, 13.224], [-3.847, 3.085, 14.407], [3.076, 4.453, 14.42], [-0.647, 5.804, 14.418], [0.079, 1.784, 14.41], [2.349, 2.234, 15.9], [-1.456, 3.565, 15.841], [5.457, 4.9, 15.866], [1.597, 6.222, 15.929], [0.052, 1.789, 17.302], [-3.764, 3.131, 17.302], [3.157, 4.455, 17.316], [-0.714, 5.779, 17.317], [-6.082, 2.672, 18.742], [-2.249, 1.346, 18.76], [-3.012, 5.34, 18.755], [0.835, 4.012, 18.749], [0.066, 1.788, 20.154], [-3.77, 3.133, 20.208], [3.138, 4.431, 20.214], [-0.723, 5.794, 20.216], [2.348, 2.19, 21.643], [-1.429, 3.57, 21.639], [5.42, 4.933, 21.64], [1.603, 6.228, 21.578]]}, "structure_relaxed_in_r2scan": {"lattice_angstrom": [[6.152, 5.327, 0.0], [-7.689, 2.664, 0.0], [-1.461, 2.662, 38.218]], "species": ["Rh", "Rh", "Rh", "Rh", "Bi", "Bi", "Bi", "Bi", "Rh", "Rh", "Rh", "Rh", "Rh", "Si", "Si", "Si", "Si", "Si", "Si", "Si", "C", "C", "C", "C", "C", "C", "C", "Si", "Si", "Si", "Si", "Si", "Si", "Si", "C", "C", "C", "C", "C", "C", "C", "Si", "Si", "Si", "Si", "Si", "Si", "Si", "C", "C", "C", "C", "C", "C", "C", "Si", "Si", "Si", "Si", "Si", "Si", "Si", "C", "C", "C", "C", "C", "C", "C", "Si", "Si", "Si", "Si", "Si", "Si", "Si", "C", "C", "C", "C", "C", "C", "C", "Si", "Si", "Si", "Si", "Si", "Si", "Si", "C", "C", "C", "C", "C", "C", "C", "Si", "Si", "Si", "Si", "Si", "Si", "Si", "C", "C", "C", "C", "C", "C", "C", "Si", "Si", "Si", "Si", "Si", "Si", "Si", "C", "C", "C", "C", "C", "C", "C", "Si", "Si", "Si", "Si", "Si", "Si", "Si", "Rh", "Rh", "Rh", "Rh", "Rh", "Rh", "Bi", "Bi", "Bi", "Bi", "Rh", "Rh", "Rh", "Rh", "Bi", "Bi", "Bi", "Bi", "Rh", "Rh", "Rh", "Rh", "Bi", "Bi", "Bi", "Bi", "Rh", "Rh", "Rh", "Rh", "Bi", "Bi", "Bi", "Bi"], "cartesian_positions_angstrom": [[-0.024, 7.128, -15.231], [3.945, 5.672, -15.12], [0.847, 3.208, -15.119], [-3.184, 4.494, -15.123], [-1.536, 2.691, -14.03], [-2.312, 6.59, -13.577], [-5.444, 4.062, -13.595], [1.656, 5.376, -13.604], [0.011, 7.097, -12.383], [-1.594, 0.831, -12.032], [0.108, 3.578, -12.036], [-3.13, 3.589, -12.006], [3.09, 3.54, -12.02], [-1.431, 7.943, -10.493], [-0.012, 5.45, -10.49], [-4.71, 2.593, -10.479], [-1.536, 2.666, -10.357], [3.067, 5.316, -10.324], [-3.079, 5.334, -10.321], [1.555, 2.66, -10.33], [-1.503, 0.87, -9.785], [0.001, 3.589, -9.788], [-3.106, 3.532, -9.771], [-6.143, 3.571, -9.738], [-1.561, 6.214, -9.739], [1.55, 6.195, -9.734], [3.076, 3.552, -9.674], [-1.524, 0.88, -7.89], [0.001, 3.569, -7.892], [-3.09, 3.542, -7.886], [-6.149, 3.558, -7.868], [-1.545, 6.215, -7.869], [1.542, 6.209, -7.866], [3.077, 3.552, -7.815], [-0.002, 1.788, -7.264], [-3.065, 1.771, -7.259], [-1.545, 4.433, -7.262], [-0.0, 7.104, -7.25], [4.616, 4.447, -7.234], [1.531, 4.438, -7.234], [-4.609, 4.434, -7.233], [-0.002, 1.78, -5.36], [1.532, 4.439, -5.345], [-4.61, 4.436, -5.345], [4.616, 4.445, -5.345], [-3.071, 1.775, -5.358], [-1.54, 4.436, -5.359], [-0.0, 7.104, -5.356], [-6.154, 3.553, -4.723], [3.076, 3.552, -4.718], [-3.074, 3.549, -4.719], [-1.538, 6.213, -4.722], [-1.536, 0.89, -4.719], [-0.003, 3.551, -4.719], [1.54, 6.217, -4.722], [-6.152, 3.552, -2.832], [3.076, 3.552, -2.832], [-3.076, 3.552, -2.832], [-1.538, 6.215, -2.832], [-1.538, 0.888, -2.832], [0.0, 3.552, -2.832], [1.538, 6.215, -2.832], [-4.614, 2.664, -2.209], [-3.076, 5.327, -2.209], [-1.538, 2.664, -2.209], [0.0, 5.327, -2.209], [0.0, 0.0, -2.209], [1.538, 2.664, -2.209], [3.076, 5.327, -2.209], [-4.614, 2.664, -0.315], [-3.076, 5.327, -0.315], [-1.538, 2.664, -0.315], [0.0, 5.327, -0.315], [0.0, 0.0, -0.315], [1.538, 2.664, -0.315], [3.076, 5.327, -0.315], [-6.152, 3.552, 0.315], [3.076, 3.552, 0.315], [-3.076, 3.552, 0.315], [-1.538, 6.215, 0.315], [-1.538, 0.888, 0.315], [0.0, 3.552, 0.315], [1.538, 6.215, 0.315], [-6.152, 3.552, 2.203], [3.076, 3.552, 2.203], [-3.076, 3.552, 2.203], [-1.538, 6.215, 2.203], [-1.538, 0.888, 2.203], [0.0, 3.552, 2.203], [1.538, 6.215, 2.203], [0.0, 1.776, 2.826], [1.538, 4.44, 2.826], [-4.614, 4.44, 2.826], [4.614, 4.44, 2.826], [-3.076, 1.776, 2.826], [-1.538, 4.44, 2.826], [0.0, 7.103, 2.826], [-0.003, 1.765, 4.719], [1.542, 4.445, 4.708], [-4.623, 4.429, 4.728], [4.611, 4.44, 4.723], [-3.07, 1.781, 4.725], [-1.55, 4.448, 4.714], [-0.01, 7.101, 4.72], [-6.164, 3.533, 5.38], [3.078, 3.543, 5.347], [-3.081, 3.557, 5.374], [-1.552, 6.218, 5.371], [-1.538, 0.883, 5.381], [-0.005, 3.555, 5.291], [1.54, 6.229, 5.332], [-0.002, 3.562, 7.137], [1.532, 6.238, 7.205], [3.071, 3.529, 7.228], [-3.073, 3.564, 7.275], [-1.553, 6.211, 7.275], [-1.544, 0.879, 7.291], [-6.178, 3.53, 7.291], [1.498, 2.656, 7.781], [0.014, 5.333, 7.773], [3.035, 5.316, 7.828], [-1.512, 2.678, 7.837], [-4.608, 2.672, 7.918], [-3.079, 5.328, 7.951], [-1.566, 7.962, 7.977], [1.307, 2.91, 9.618], [2.67, 5.038, 9.631], [0.19, 5.093, 9.618], [-1.16, 2.955, 9.656], [-4.482, 2.778, 9.815], [-3.06, 5.328, 9.896], [-1.742, 7.846, 9.906], [-5.009, 4.636, 11.092], [1.64, 6.322, 11.192], [-2.685, 3.302, 11.212], [4.111, 4.617, 11.24], [-1.132, 5.984, 11.225], [-0.103, 1.7, 11.272], [0.851, 4.006, 12.845], [-6.124, 2.698, 12.881], [-2.189, 1.338, 13.11], [-2.984, 5.367, 13.22], [-3.832, 3.087, 14.318], [3.067, 4.469, 14.399], [-0.592, 5.8, 14.356], [0.163, 1.819, 14.39], [2.399, 2.243, 15.914], [-1.433, 3.574, 15.811], [5.488, 4.91, 15.827], [1.627, 6.244, 15.913], [0.052, 1.796, 17.284], [-3.709, 3.131, 17.292], [3.2, 4.482, 17.309], [-0.69, 5.79, 17.292], [-6.06, 2.686, 18.721], [-2.232, 1.356, 18.776], [-2.988, 5.345, 18.727], [0.848, 4.02, 18.727], [0.096, 1.796, 20.146], [-3.777, 3.165, 20.192], [3.142, 4.405, 20.176], [-0.714, 5.808, 20.179], [2.374, 2.223, 21.661], [-1.428, 3.579, 21.606], [5.446, 4.918, 21.644], [1.619, 6.234, 21.539]]}}], "notes_on_the_results": {"notes": ["the search could add or remove atoms at the chemical potentials given, as if from a reservoir, and the interface energy includes what that gained; had the two crystals been their only source, with pure elements left over, the same cells would give 1.48 J/m², or less if those elements reacted in turn"]}, "run_times": ["structure search with the learned potential PET-MAD (166 atoms): 756 s on 16 vCPUs (AMD EPYC).", "r²SCAN relaxation in our DFT code (166 atoms): 140 s on 16 vCPUs (AMD EPYC).", "r²SCAN single point in our DFT code (166 atoms): 544 s on 16 vCPUs (AMD EPYC)."]}